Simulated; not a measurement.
{"formula": "Ca3Ni7B2", "space_group": "R-3m", "property": "electron–phonon coupling and superconductivity", "method": {"name": "Harmonic phonons and their coupling to the electrons by linear response in r²SCAN, without spin–orbit coupling, and then the isotropic Eliashberg equations, with an assumed μ* of 0.13, the conventional value (arXiv:cond-mat/9604124), which we take at the phonons' root mean square energy", "program": "dft", "known_error": "In our tests on 39 superconductors it gave 0.3 to 5.5 times the measured transition temperature, and typically 1.3 times, on 20 its λ was typically 1.5 times the value inferred from experiment, and a few metals that hardly superconduct, or don't, got transitions of up to 12 K."}, "notes": ["The mesh of phonons stands for a supercell 14 Å wide. The electrons' smearing of 0.4 eV, with which the phonons were calculated, can hide a weak charge-density wave. For the sums over the Fermi surface, the phonons and their coupling were interpolated onto a much denser mesh.", "With an eighth of the points on the mesh for the Fermi surface, λ comes out within 1%. The full mesh's density of states is within 3% of the converged one. The phonons' own mesh wasn't refined. At q = (0, 0, 1.5) and q = (0.5, 0, 0.5) in the reciprocal axes of the cell that is given, where a distortion would double the primitive cell, the phonons are merely interpolated, so an instability there could be missed.", "A transition temperature of zero means that none was found down to 0.1 K."], "values": {"electron_phonon_coupling_lambda": 0.12, "lambda_by_the_element_that_moves": {"Ca": 0.03, "Ni": 0.07, "B": 0.02}, "three_lowest_branches_share_of_lambda_percent": 16, "most_strongly_coupled_share_of_the_zone_that_gives_half_of_lambda_percent": 36, "superconducting_temperature_K": 0.0, "superconducting_temperature_at_other_mu_star_K": {"0.10": 0, "0.16": 0}, "superconducting_temperature_anisotropic_K": 0.0, "sommerfeld_coefficient_with_phonon_enhancement_mJ_per_K2_per_mol_of_formula_units": 6.7, "states_of_both_spins_at_fermi_level_per_eV_per_atom": 0.21, "plasma_energy_eV": 2.2, "root_mean_square_fermi_speed_1e6_m_per_s": 0.34, "coupling_weighted_logarithmic_mean_phonon_energy_meV": 23, "coupling_weighted_root_mean_square_phonon_energy_meV": 35, "lambda_times_mean_square_phonon_energy_meV2": 140, "phonon_energy_below_which_half_of_lambda_lies_meV": 22, "highest_phonon_energy_meV": 77}, "structure": {"cell": {"a": 5.101, "c": 21.094}, "sites": [["Ca", "3a", 0, 0, 0], ["Ca", "6c", 0, 0, 0.1451], ["Ni", "3b", 0, 0, 0.5], ["Ni", "18h", 0.1624, 0.8376, 0.3979], ["B", "6c", 0, 0, 0.3304]], "relaxed_in": "r²SCAN", "starting_structure": "a measured one from the Crystallography Open Database"}, "ground_state": {"method": "r²SCAN", "program": "dft", "energy_above_hull_meV_per_atom": 0, "magnetic_order": "none"}, "run_times": {"this_property": ["r²SCAN single point, 2 runs (12 atoms): 8 s (108 k-points) and 18 s (675 k-points) on 4 vCPUs (AMD EPYC).", "r²SCAN relaxation (12 atoms, 256 k-points, 3 steps): 8 s on 16 vCPUs (AMD EPYC).", "r²SCAN DFPT electron–phonon coupling with its ground state, Boltzmann resistivity and Eliashberg equations (12 atoms, 128 k-points, 16-point q-mesh, 3,456-point fine k- and q-mesh): 16 min on 60 vCPUs (Intel Xeon).", "Together these used 16 vCPU-hours."]}}